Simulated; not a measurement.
{"formula": "Ce3ZnS6", "space_group": "Cmc2_1", "property": "band gap", "method": {"name": "HSE06, without phonons or spin–orbit coupling", "program": "dft", "known_error": "We have no test on such magnets, and in our tests on 44 magnetic insulators of 3d metals HSE06 missed the measured gap by 0.7 eV on average."}, "notes": ["The least direct gap is taken within one spin.", "Coordinates of k are in the reciprocal axes of the conventional cell.", "The remaining notes are on the crystal's structure and ground state.", "r²SCAN leaves the 4f electron of trivalent Ce at the Fermi level, which can make an insulator a metal. A partly filled 4f shell has several states in r²SCAN, and a calculation can end in one that is up to 0.1 eV per atom above the lowest.", "r²SCAN can give a metal moments that are too large, or that the real one lacks, and can choose the wrong order."], "caution": "The crystal's structure or ground state is in some doubt; see the notes after the results.", "structure": {"cell": {"a": 10.953, "b": 13.529, "c": 6.589}, "sites": [["Ce", "4a", 0, 0.1067, 0], ["Ce", "8b", 0.1825, 0.3963, 0.0783], ["Zn", "4a", 0, 0.3032, 0.6196], ["S", "4a", 0, 0.2797, 0.2701], ["S", "4a", 0, 0.4618, 0.7695], ["S", "8b", 0.1604, 0.0253, 0.2891], ["S", "8b", 0.1654, 0.2334, 0.7976]], "relaxed_in": "r²SCAN", "starting_structure": "a calculated one from the Alexandria database"}, "values": {"band_gap_eV": 1.34, "gap_type": "indirect, but nearly direct", "valence_top_at": "zone-boundary point k = (0.5, 0.5, 0)", "conduction_bottom_at": "zone-boundary point k = (0, 0, 0.5)", "least_direct_gap_eV": 1.36, "least_direct_gap_at": "zone-boundary point k = (0.5, 0.5, 0)", "sizes_of_the_largest_moments_within_atomic_spheres_μB": {"Ce": 0.97}}, "ground_state": {"method": "r²SCAN", "program": "dft", "energy_above_hull_meV_per_atom": 31, "band_gap_eV": 0.0, "magnetic_order": "ferromagnetic", "kind_of_order_is_decided_in_this_method": false}, "notes_on_the_results": {"notes": ["Both edges belong to the majority spin.", "The structure was relaxed as a metal's, since r²SCAN leaves it no gap.", "The remaining notes are on the crystal's structure and ground state.", "The magnetic order is undecided, since the lowest states are too close to rank with confidence."]}, "run_times": {"this_property": ["HSE06 single point with band energies, 2 runs (20 atoms, 36 k-points, spin-polarised): 83 min (bands at 7 k-points) and 3.1 h (bands at 10 k-points) on 32 vCPUs (Intel Xeon)."]}}